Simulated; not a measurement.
{"formula": "CuBeGaSe3", "space_group": "Cm", "property": "point defect", "of": {"defect": "V on Cu's site"}, "method": {"name": "r²SCAN supercell at one k-point, searched from several starting structures in PBEsol, corrected for its size, and set against HSE06's band edges", "program": "VASP 6.6.1, with our DFT code for the band edges and the permittivity, and pydefect 0.10.1 for the correction", "known_error": "Twenty-nine levels of Ti to Cu, nearly all in tetrahedral semiconductors, were 0.2 eV from measured ones on average, but both in gaps of over 3.5 eV were 0.8 too high; formation energies were 0.5 eV off for Schottky and Frenkel pairs, nearly all in halides, and a like calculation of neutral oxygen vacancies was 0.8 eV off."}, "notes": ["Charges from +4 to −2 were calculated, in a supercell of 54 atoms whose images lie 11.5 Å apart. There, at one mean-value k-point, away from Γ, VASP relaxed 43 defect structures with PBEsol, and then, with r²SCAN, the best at each charge that the defect held. A relaxation stops, often at its first step in the second functional, once it is predicted to gain under 4 meV more in the first or 8 meV in the second, and that gain is counted. One that runs out of steps may have up to 50 meV left. The size correction (after Kumagai and Oba) uses a static permittivity of 9.7 to 10.3 by axis.", "The remaining notes are on the crystal's structure and ground state.", "r²SCAN puts Cu's and Ag's filled d levels too high, so such a compound's gap is typically 0.6 to 1.1 eV too narrow, and can close."], "caution": "Some of these results are doubtful; see the notes after them.", "structure": {"cell": {"a": 12.736, "b": 3.841, "c": 5.482, "beta": 115.42}, "sites": [["Cu", "2a", 0, 0, 0], ["Be", "2a", 0.3395, 0, 0.3417], ["Ga", "2a", 0.6694, 0, 0.6829], ["Se", "2a", 0.1771, 0, 0.4139], ["Se", "2a", 0.4933, 0, 0.7338], ["Se", "2a", 0.8373, 0, 0.1153]], "relaxed_in": "r²SCAN", "starting_structure": "a calculated one, made by putting other elements into a structure from the Materials Project or the Crystallography Open Database and relaxing it with the learned potential PET-OMat"}, "values": {"host_band_gap_eV": 1.79, "stable_charges": [2, 1, 0, -2], "further_charges_may_be_stable": true, "transition_levels": [{"charges": "+2/+1", "above_valence_band_eV": 0.06, "below_conduction_band_eV": 1.74}, {"charges": "+1/0", "above_valence_band_eV": 1.35, "below_conduction_band_eV": 0.45}, {"charges": "0/-2", "above_valence_band_eV": 1.79, "below_conduction_band_eV": 0.01}], "formation_energy_with_fermi_level_at_valence_band_top_eV": {"+2": 0.78, "+1": 0.84, "0": 2.19, "-1": 4.01, "-2": 5.76}, "formation_energy_with_fermi_level_in_mid_gap_eV": 1.73, "growth_for_these_energies": {"favours_the_defect": "most", "chemical_potentials_from_elements_at_0_K_eV": {"V": -1.23, "Cu": 0.0}, "in_equilibrium_with": ["the phases into which the crystal would decompose, in its place", "elemental Cu", "solid CuGaSe₂ from the Materials Project", "solid GaSe from the Materials Project", "solid V₃Se₄ from the Materials Project"]}, "unpaired_electrons": {"+2": 2, "+1": 3, "0": 4, "-2": 4}, "capture_of_a_carrier": {"charge_before": 0, "captures": "hole", "zero_phonon_line_eV": 1.35, "relaxation_energy_eV": 0.15, "mean_phonon_energy_meV": 35, "huang_rhys_factor": 4.4, "classical_barrier_to_nonradiative_capture_eV": 2.32, "emission_peak_if_radiative_eV": 1.19, "emission_width_at_300_K_eV": 0.22}}, "ground_state": {"method": "r²SCAN", "program": "our DFT code", "energy_above_hull_meV_per_atom": 27, "magnetic_order": "none"}, "notes_on_the_results": {"notes": ["Aligned by the mean electrostatic potential, HSE06's valence-band top lies 0.58 eV below r²SCAN's, and its conduction-band bottom 0.18 eV above r²SCAN's, whose gap is 1.03 eV with the supercell's settings. Unless it is said below, a deep level stays put while those edges move, so its depth changes by that edge's shift.", "The level (0/−2) takes more than one electron at once, but there the charge −1 lies 0.04 eV higher, so near that a negative U isn't shown.", "At a charge of +2, with two unpaired electrons and 84% of the atoms' spin on one V, it has 4 Se at 2.42 to 2.52 Å, where Cu had 4 Se at 2.39 to 2.42 Å. At a charge of +1, with three unpaired electrons and 92% of the atoms' spin on one V, it has 4 Se at 2.48 to 2.55 Å, where Cu had 4 Se at 2.39 to 2.42 Å. At a charge of 0, with four unpaired electrons and 87% of the atoms' spin on one V, it has 4 Se at 2.45 to 2.53 Å, where Cu had 4 Se at 2.39 to 2.42 Å. At a charge of −2, with four unpaired electrons and 85% of the atoms' spin on one V, it has 4 Se at 2.46 to 2.60 Å and 1 Ga at 2.52 Å, where Cu had 4 Se at 2.39 to 2.42 Å, and one Ga atom has moved 1.3 Å towards the defect's site.", "These energies put the crystal 27 meV per atom above its competing phases of other formulas, which is within the functional's error, so it is taken as level with them, which narrows the chemical potentials' range or fixes them.", "At a charge of 0 the defect can capture a hole from the valence-band top, which frees 1.35 eV. The atoms then move, by 1.9 amu^½ Å in mass-weighted distance, and give 0.15 eV to phonons, so the emission peaks at 1.19 eV. Of that relaxation, 0.06 eV is the correction for the cell's size, mostly for the ions' polarisation beyond it. The motion and its forces are only those within the cell. By the forces that set off that motion, the phonons' mean energy is 35 meV, and so the Huang–Rhys factor is 4.4. That makes the band 0.17 eV wide at half its height in the cold, and 0.22 eV at 300 K. The two states' parabolas cross 2.3 eV up, which is the classical barrier to capture without light. Any error in HSE06's gap passes into these energies. Stiff modes rule the phonons' mean energy, so the Huang–Rhys factor is a lower bound. This isn't the light of a transition within V's own d or f shells, which wasn't calculated. In our tests in GaN, this method's emission peaks were 0.15 to 0.9 eV too low.", "Where V has a partly filled d or f shell, its levels are less sure, since r²SCAN misplaces such a shell. That near the valence-band top, and at so high a charge, (+2/+1) may not lie in the gap at all, given the error of the correction for the cell's size. That near the conduction-band bottom, and at so high a charge, (0/−2) may not lie in the gap at all, given the error of the correction for the cell's size.", "The level (+2/+1) lies inside r²SCAN's own valence band, and would leave the gap if it moved with that edge to HSE06's. The level (0/−2) lies inside r²SCAN's own conduction band, and would leave the gap if it moved with that edge to HSE06's. Only the nearest neighbours are listed, so longer bonds may be left out."]}, "run_times": {"this_property": ["Our DFT code, r²SCAN single point (6 atoms, 72 k-points): 5 s on 4 vCPUs (AMD EPYC 9R45).", "Our DFT code, HSE06 single point with band energies (6 atoms, 135 k-points, bands at 4 k-points): 91 s on 16 vCPUs (AMD EPYC).", "Our DFT code, r²SCAN single point with band energies (6 atoms, 144 k-points, bands at 4 k-points): 9 s on 4 vCPUs (AMD EPYC).", "Our DFT code, r²SCAN DFPT Γ-point phonons, permittivity and Born charges with their ground state (6 atoms, 192 k-points, 1,296-point k-mesh for the density and further k-points of its own for the field's response): 2.0 min on 16 vCPUs (AMD EPYC).", "pydefect, finite-size charge corrections, 45 runs: 2 to 3 s each on 4 vCPUs, summing to 1.8 min.", "Its runs, timed or not, include those on the perfect crystal, and any on an element, but not those behind its hull of competing phases."]}}